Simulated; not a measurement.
{"formula": "Sr8Cu8O17", "space_group": "C2/m", "property": "plasma frequency and Fermi velocity", "method": {"name": "r²SCAN", "program": "The DFT code and BoltzTraP2 26.3.1", "known_error": "In our tests on 28 metals, its plasma frequencies missed the measured ones by 13% in the median and were mostly too high, most of all in the magnets Fe and FeSn, at 1.7 and 2.6 times the measured."}, "notes": ["BoltzTraP2 interpolated the bands from 390 irreducible k-points. The sums over the Fermi surface are at 300 K, without spin–orbit coupling. The plasma frequency is Drude's, unscreened. All electrons are taken to have one mean free path λ, which isn't calculated. Correlations that make electrons heavier are left out.", "These are the figures of the magnetic order that is given, and can change much with that order.", "The remaining notes are on the crystal's structure and ground state.", "Without a U, r²SCAN can turn an insulating oxide or halide with moments into a metal.", "r²SCAN can give a metal moments that are too large, or that the real one lacks, and can choose the wrong order."], "values": {"plasma_frequency_eV": 3.38, "rms_fermi_velocity_1e5_m_per_s": 5.27, "resistivity_times_mean_free_path_1e-16_ohm_m2": 23.6, "lowest_plasma_frequency_eV": 0.35, "highest_plasma_frequency_eV": 4.42, "resistivity_times_mean_free_path_along_best_axis_1e-16_ohm_m2": 14.1, "resistivity_times_mean_free_path_along_worst_axis_1e-16_ohm_m2": null, "spin_polarisation_of_current_percent": 17}, "structure": {"cell": {"a": 15.61, "b": 7.761, "c": 8.071, "beta": 118.88}, "sites": [["Sr", "4e", 0.25, 0.25, 0], ["Sr", "4g", 0, 0.2517, 0], ["Sr", "8j", 0.12, 0.2393, 0.5001], ["Cu", "4i", 0.0649, 0, 0.7608], ["Cu", "4i", 0.1886, 0, 0.2464], ["Cu", "4i", 0.3149, 0, 0.7522], ["Cu", "4i", 0.435, 0, 0.2405], ["O", "2c", 0, 0, 0.5], ["O", "4i", 0.0643, 0, 0.2338], ["O", "4i", 0.1971, 0, 0.7661], ["O", "4i", 0.3146, 0, 0.2541], ["O", "4i", 0.4378, 0, 0.7464], ["O", "8j", 0.0674, 0.255, 0.7695], ["O", "8j", 0.1889, 0.2501, 0.2554]], "relaxed_in": "r²SCAN", "starting_structure": "a calculated one from the Materials Project"}, "ground_state": {"method": "r²SCAN", "program": "dft", "energy_above_hull_meV_per_atom": 40, "magnetic_order": "ferrimagnetic", "kind_of_order_is_decided_in_this_method": false}, "notes_on_the_results": {"notes": ["The plasma frequency is 4.42 eV along b, 3.83 along a and 0.35 normal to the ab plane, with a root mean square of 3.38.", "The resistivity times λ is 14.1 × 10⁻¹⁶ Ω m² along b, 18.0 along a and 1500 normal to the ab plane, with a harmonic mean of 23.6. A product of over 999 isn't given as a value, since it is only rough, and the k-mesh's noise can make it far too low.", "The mean plasma frequency is 2.59 eV for the majority spin and 2.18 eV for the minority spin, which add in squares. In these sums the two spins have 0.09 and 0.12 states per eV and atom, with root-mean-square velocities of 6.18 and 4.48 × 10⁵ m/s. With one relaxation time, the current's spin polarisation is 17%, in favour of the majority spin."]}, "run_times": {"this_property": ["r²SCAN single point with band energies, 8 runs (33 atoms, 560 k-points, spin-polarised): from 2.8 min (bands at 56 k-points) to 4.6 min (bands at 160 k-points) on 16 vCPUs (AMD EPYC), summing to 31 min.", "BoltzTraP2, band interpolation and Boltzmann transport, 3 runs (33 atoms): from 5 s (13 bands, 56 irreducible k-points) to 6 s (14 bands, 390 irreducible k-points) on 4 vCPUs (AMD EPYC), summing to 16 s.", "Together these used 8.3 vCPU-hours."]}}